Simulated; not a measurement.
{"formula": "Pd2Te", "space_group": "I4/mmm", "property": "orbital make-up of the electronic states", "method": {"name": "r²SCAN, with Löwdin's projections of the states", "program": "our DFT code", "known_error": "In our tests on 61 crystals, our DFT code and VASP agreed within 0.05 eV on a centre and 1 point on a share nine times in ten, but another choice of orbitals often changes a share by 10 to 60% of itself, and typically moves a centre by 0.1 eV, or by 0.3 for an early metal's d and 0.7 for a metal's p."}, "notes": ["Our DFT code projects the states on free atoms' orbitals, made orthogonal by Löwdin's method, and our own script averages over energy, so counts and shares are approximate.", "A shell's centre is the mean energy of the middle 80% of its filled states, over all its element's atoms, and its marks are the means around their 10% and 90% points. Its count includes its share of the bonds, so a formally empty shell has one too.", "Energies are from the Fermi level, and states are counted down to −12 eV, or −17 for Te 5s and Te 5p. A shell may have gaps between its marks, so its centre is a mean and needn't be a level. Weight in a distant band can pull a mark far out, and the centre too.", "Densities of states are of both spins, and are converged to about 5%, except beside narrow peaks and in dips. Those at the Fermi level are averaged over about 0.1 eV, so beside a steep edge they take in its tail.", "The rest of the states lies in shells that aren't named, such as most elements' outer s, or in no orbital, as between the atoms. Most metals' empty p shells aren't projected on, so their neighbours' counts and shares take in part of that weight.", "These states are calculated without spin–orbit coupling, which would split Te 5p."], "structure": {"cell": {"a": 3.617, "c": 8.199}, "sites": [["Pd", "4e", 0, 0, 0.3295], ["Te", "2a", 0, 0, 0]], "relaxed_in": "r²SCAN", "starting_structure": "a calculated one from the Alexandria database"}, "values": {"filled_shells": {"Pd 4d": {"electrons_per_atom": 9.3, "centre_eV": -2.78, "lower_mark_eV": -4.9, "upper_mark_eV": -1.3}, "Te 5s": {"electrons_per_atom": 1.8, "centre_eV": -12.18, "lower_mark_eV": -13.4, "upper_mark_eV": -4.3}, "Te 5p": {"electrons_per_atom": 4.0, "centre_eV": -4.67, "lower_mark_eV": -6.7, "upper_mark_eV": -0.9}}, "states_at_the_fermi_level_per_eV_per_atom": 0.48, "mean_states_per_eV_per_atom_in_ranges_from_the_fermi_level": {"−1.5 to 0 eV": 0.81, "−0.3 to 0 eV": 0.48, "0 to 0.3 eV": 0.49, "0 to 1.5 eV": 0.42}, "shares_at_the_fermi_level_percent": {"Pd 4d": 46, "Te 5p": 36, "Te 5s": 5, "the rest": 13}, "states_at_the_fermi_level_per_eV_per_atom_of_its_element": {"Pd 4d": 0.33, "Te 5s": 0.074, "Te 5p": 0.52}}, "ground_state": {"method": "r²SCAN", "program": "our DFT code", "energy_above_hull_meV_per_atom": 106, "magnetic_order": "none"}, "notes_on_the_results": {"notes": ["Within 1.5 eV of the Fermi level the density of states, per eV and atom and averaged over about 0.1 eV, is highest (2.75) at the lower end of that range. Within 1.5 eV of the Fermi level it is lowest (0.31) at +1.35 eV.", "The remaining notes are on the crystal's structure and ground state.", "Another structure of this formula, one from Alexandria in space group Pnma, lies 76 meV per atom below the crystal."]}, "run_times": {"this_property": ["Our DFT code, r²SCAN single point with density of states (3 atoms, 11×11×11 k-mesh, 20×20×20 k-mesh for the density of states): 20 s on 4 vCPUs (AMD EPYC)."]}}